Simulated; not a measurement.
{"material": "amorphous La₀.₉Sc₀.₁O₁.₅ on GaN", "family": "amorphous insulators on GaN and silicon carbide", "design": {"channel": "GaN", "host": "La", "guest": "Sc", "share": 0.1, "nitrogen": 0}, "what": "one periodic stack of amorphous La₀.₉Sc₀.₁O₁.₅ and GaN(0001), with two interfaces", "formula": "Ga120La36Sc4H18N120O69", "method": "Quenched from the melt with the learned potential PET-MAD, and partly relaxed in r²SCAN with the channel's inner planes held. The barriers use this stack's line-up, HSE06 edges for the channel, and dielectric-dependent PBE0 edges for the vibrating glass. The channel is two mirrored halves, whose backs are capped with hydrogen and face each other across a gap.", "check_against_measurements": {"summary": "Barriers for holes were compared with 18 photoemission values from three groups, mostly of simple oxides on GaN. A change of insulator within one group's values was 0.63 eV off, against 1.03 eV for predicting no change, but among the metal oxides alone it was hardly better than predicting no change. Barriers for electrons failed the same check (1.6 eV off, no better than no change), and oxynitrides, the interface's own dipole and the other properties are unchecked.", "properties": {"barrier for holes": {"bar": "missed, with an error in a change of 0.63 eV, where 0.5 was allowed and predicting no change gives 1.03", "least_change_taken_as_resolved": "0.65 eV"}}, "failed": {"barrier for electrons": "an error in a change of 1.63 eV, against a bar of 0.50 and 1.60 for predicting no change"}}, "known_limit": "Against 12 measured cases on GaN and SiC, ten of this method's conduction edges were within about 0.8 eV, as often high as low. MgO's was about 3 eV too low, and that of an oxide of Al and Ti 1.5 eV too high. So a change in the barrier for electrons between insulators was no better than predicting none.", "caveats": ["By our own rule, a cell is partly crystallised if its cations' strongest Bragg peak is over half a perfect crystal's. Glassy ones have 0.15 to 0.4 of it, and some lie between.", "The hybrid's gaps of these glasses can miss those of real films by about 2 eV either way. Silica's is 9.9 eV against a measured 8.9 (Afanas'ev and Stesmans, 2000), and MgO's barriers on GaN are 2.3 eV for holes and 0.1 for electrons, against a measured 1.2 and 2.8 (Supardan and colleagues, 2019)."], "against_photoemission": "This very pair wasn't compared. In the check's La₂O₃ on GaN, the barrier for holes is 0.97 eV below one group's measured value. This design may miss by another amount.", "quench_ps": 13.8, "partly_crystallised": false, "strongest_bragg_peak_of_the_cations": 0.442, "barriers_ev": {"electrons": 1.325, "holes": 0.512}, "r2scan_gap_at_one_k_point_ev": 2.302, "largest_force_left_ev_angstrom": 0.1, "structure_from_learned_potential": {"lattice_angstrom": [[9.567, 5.524, 0.0], [-9.567, 5.524, 0.0], [0.0, 0.0, 49.226]], "sites_fractional": [["Ga", 0.9969, 0.4953, 0.5617], ["Ga", 0.163, 0.8248, 0.5712], ["Ga", 0.0012, 0.9978, 0.5703], ["Ga", 0.17, 0.3449, 0.5711], ["Ga", 0.3346, 0.6675, 0.5599], ["Ga", 0.3328, 0.1684, 0.5715], ["Ga", 0.5007, 0.4989, 0.5687], ["Ga", 0.6629, 0.8306, 0.5715], ["Ga", 0.4999, 0.003, 0.5703], ["Ga", 0.6688, 0.3277, 0.5713], ["Ga", 0.8311, 0.6649, 0.5728], ["Ga", 0.836, 0.161, 0.5712], ["N", 0.1646, 0.6625, 0.5549], ["N", 0.3278, 0.9967, 0.5579], ["N", 0.1666, 0.1731, 0.5582], ["N", 0.3357, 0.5011, 0.5549], ["N", 0.5, 0.8366, 0.5563], ["N", 0.5031, 0.3311, 0.5575], ["N", 0.6677, 0.6662, 0.5573], ["N", 0.8318, 0.994, 0.5572], ["N", 0.6705, 0.1648, 0.5569], ["N", 0.8317, 0.4997, 0.5573], ["N", 0.9989, 0.8277, 0.5578], ["N", 0.9993, 0.3302, 0.5563], ["Ga", 0.1658, 0.6682, 0.5147], ["Ga", 0.3326, 0.0001, 0.518], ["Ga", 0.1668, 0.167, 0.5181], ["Ga", 0.3335, 0.4972, 0.5155], ["Ga", 0.5038, 0.8372, 0.5162], ["Ga", 0.5002, 0.3321, 0.5177], ["Ga", 0.6675, 0.6673, 0.5177], ["Ga", 0.8333, 0.9991, 0.5177], ["Ga", 0.6678, 0.167, 0.5176], ["Ga", 0.83, 0.5002, 0.5168], ["Ga", 0.9993, 0.8324, 0.518], ["Ga", 0.9997, 0.33, 0.5163], ["N", 0.0, 0.5, 0.5042], ["N", 0.1667, 0.8333, 0.5042], ["N", 0.0, 0.0, 0.5042], ["N", 0.1667, 0.3333, 0.5042], ["N", 0.3333, 0.6667, 0.5042], ["N", 0.3333, 0.1667, 0.5042], ["N", 0.5, 0.5, 0.5042], ["N", 0.6667, 0.8333, 0.5042], ["N", 0.5, 0.0, 0.5042], ["N", 0.6667, 0.3333, 0.5042], ["N", 0.8333, 0.6667, 0.5042], ["N", 0.8333, 0.1667, 0.5042], ["Ga", 0.0, 0.5, 0.4645], ["Ga", 0.1667, 0.8333, 0.4645], ["Ga", 0.0, 0.0, 0.4645], ["Ga", 0.1667, 0.3333, 0.4645], ["Ga", 0.3333, 0.6667, 0.4645], ["Ga", 0.3333, 0.1667, 0.4645], ["Ga", 0.5, 0.5, 0.4645], ["Ga", 0.6667, 0.8333, 0.4645], ["Ga", 0.5, 0.0, 0.4645], ["Ga", 0.6667, 0.3333, 0.4645], ["Ga", 0.8333, 0.6667, 0.4645], ["Ga", 0.8333, 0.1667, 0.4645], ["N", 0.1667, 0.6667, 0.4514], ["N", 0.3333, 1.0, 0.4514], ["N", 0.1667, 0.1667, 0.4514], ["N", 0.3333, 0.5, 0.4514], ["N", 0.5, 0.8333, 0.4514], ["N", 0.5, 0.3333, 0.4514], ["N", 0.6667, 0.6667, 0.4514], ["N", 0.8333, 1.0, 0.4514], ["N", 0.6667, 0.1667, 0.4514], ["N", 0.8333, 0.5, 0.4514], ["N", 0.0, 0.8333, 0.4514], ["N", 1.0, 0.3333, 0.4514], ["Ga", 0.1667, 0.6667, 0.4117], ["Ga", 0.3333, 1.0, 0.4117], ["Ga", 0.1667, 0.1667, 0.4117], ["Ga", 0.3333, 0.5, 0.4117], ["Ga", 0.5, 0.8333, 0.4117], ["Ga", 0.5, 0.3333, 0.4117], ["Ga", 0.6667, 0.6667, 0.4117], ["Ga", 0.8333, 1.0, 0.4117], ["Ga", 0.6667, 0.1667, 0.4117], ["Ga", 0.8333, 0.5, 0.4117], ["Ga", 0.0, 0.8333, 0.4117], ["Ga", 1.0, 0.3333, 0.4117], ["N", 0.0, 0.5, 0.3987], ["N", 0.1667, 0.8333, 0.3987], ["N", 0.0, 0.0, 0.3987], ["N", 0.1667, 0.3333, 0.3987], ["N", 0.3333, 0.6667, 0.3987], ["N", 0.3333, 0.1667, 0.3987], ["N", 0.5, 0.5, 0.3987], ["N", 0.6667, 0.8333, 0.3987], ["N", 0.5, 0.0, 0.3987], ["N", 0.6667, 0.3333, 0.3987], ["N", 0.8333, 0.6667, 0.3987], ["N", 0.8333, 0.1667, 0.3987], ["Ga", 0.0, 0.5, 0.3589], ["Ga", 0.1667, 0.8333, 0.3589], ["Ga", 0.0, 0.0, 0.3589], ["Ga", 0.1667, 0.3333, 0.3589], ["Ga", 0.3333, 0.6667, 0.3589], ["Ga", 0.3333, 0.1667, 0.3589], ["Ga", 0.5, 0.5, 0.3589], ["Ga", 0.6667, 0.8333, 0.3589], ["Ga", 0.5, 0.0, 0.3589], ["Ga", 0.6667, 0.3333, 0.3589], ["Ga", 0.8333, 0.6667, 0.3589], ["Ga", 0.8333, 0.1667, 0.3589], ["N", 0.1667, 0.6667, 0.3459], ["N", 0.3333, 1.0, 0.3459], ["N", 0.1667, 0.1667, 0.3459], ["N", 0.3333, 0.5, 0.3459], ["N", 0.5, 0.8333, 0.3459], ["N", 0.5, 0.3333, 0.3459], ["N", 0.6667, 0.6667, 0.3459], ["N", 0.8333, 1.0, 0.3459], ["N", 0.6667, 0.1667, 0.3459], ["N", 0.8333, 0.5, 0.3459], ["N", 0.0, 0.8333, 0.3459], ["N", 1.0, 0.3333, 0.3459], ["H", 0.3333, 1.0, 0.3252], ["H", 0.1667, 0.1667, 0.3252], ["H", 0.3333, 0.5, 0.3252], ["H", 0.5, 0.8333, 0.3252], ["H", 0.6667, 0.6667, 0.3252], ["H", 0.6667, 0.1667, 0.3252], ["H", 0.8333, 0.5, 0.3252], ["H", 0.0, 0.8333, 0.3252], ["H", 1.0, 0.3333, 0.3252], ["Ga", 0.0042, 0.4998, 0.0064], ["Ga", 0.1667, 0.8332, 0.0004], ["Ga", 0.9889, 0.9831, 0.9992], ["Ga", 0.1676, 0.3477, 0.0007], ["Ga", 0.3187, 0.6468, 0.0024], ["Ga", 0.3327, 0.1679, 0.996], ["Ga", 0.5023, 0.5049, 0.9983], ["Ga", 0.6627, 0.839, 0.0013], ["Ga", 0.4942, 0.9929, 0.9995], ["Ga", 0.6752, 0.3247, 0.9994], ["Ga", 0.8291, 0.6616, 0.9988], ["Ga", 0.8461, 0.1642, 0.0007], ["N", 0.1661, 0.6686, 0.0148], ["N", 0.3316, 0.0033, 0.0123], ["N", 0.1614, 0.1676, 0.0088], ["N", 0.3404, 0.4948, 0.0155], ["N", 0.4859, 0.8221, 0.0128], ["N", 0.5058, 0.3344, 0.0097], ["N", 0.6668, 0.6698, 0.0121], ["N", 0.8343, 0.9963, 0.0145], ["N", 0.6697, 0.1562, 0.0125], ["N", 0.8342, 0.4972, 0.013], ["N", 0.9974, 0.8242, 0.0135], ["N", 0.9997, 0.3331, 0.0153], ["Ga", 0.1678, 0.6686, 0.0543], ["Ga", 0.3334, 0.0012, 0.0522], ["Ga", 0.1662, 0.1663, 0.0513], ["Ga", 0.335, 0.4994, 0.0541], ["Ga", 0.4985, 0.8325, 0.0528], ["Ga", 0.5002, 0.3335, 0.0513], ["Ga", 0.6665, 0.667, 0.0522], ["Ga", 0.8339, 0.9995, 0.0534], ["Ga", 0.6672, 0.165, 0.0524], ["Ga", 0.8321, 0.5001, 0.0532], ["Ga", 0.9994, 0.832, 0.0528], ["Ga", 0.9997, 0.3319, 0.0545], ["N", 0.0, 0.5, 0.0658], ["N", 0.1667, 0.8333, 0.0658], ["N", 0.0, 0.0, 0.0658], ["N", 0.1667, 0.3333, 0.0658], ["N", 0.3333, 0.6667, 0.0658], ["N", 0.3333, 0.1667, 0.0658], ["N", 0.5, 0.5, 0.0658], ["N", 0.6667, 0.8333, 0.0658], ["N", 0.5, 0.0, 0.0658], ["N", 0.6667, 0.3333, 0.0658], ["N", 0.8333, 0.6667, 0.0658], ["N", 0.8333, 0.1667, 0.0658], ["Ga", 0.0, 0.5, 0.1055], ["Ga", 0.1667, 0.8333, 0.1055], ["Ga", 0.0, 0.0, 0.1055], ["Ga", 0.1667, 0.3333, 0.1055], ["Ga", 0.3333, 0.6667, 0.1055], ["Ga", 0.3333, 0.1667, 0.1055], ["Ga", 0.5, 0.5, 0.1055], ["Ga", 0.6667, 0.8333, 0.1055], ["Ga", 0.5, 0.0, 0.1055], ["Ga", 0.6667, 0.3333, 0.1055], ["Ga", 0.8333, 0.6667, 0.1055], ["Ga", 0.8333, 0.1667, 0.1055], ["N", 0.1667, 0.6667, 0.1185], ["N", 0.3333, 1.0, 0.1185], ["N", 0.1667, 0.1667, 0.1185], ["N", 0.3333, 0.5, 0.1185], ["N", 0.5, 0.8333, 0.1185], ["N", 0.5, 0.3333, 0.1185], ["N", 0.6667, 0.6667, 0.1185], ["N", 0.8333, 1.0, 0.1185], ["N", 0.6667, 0.1667, 0.1185], ["N", 0.8333, 0.5, 0.1185], ["N", 0.0, 0.8333, 0.1185], ["N", 1.0, 0.3333, 0.1185], ["Ga", 0.1667, 0.6667, 0.1583], ["Ga", 0.3333, 1.0, 0.1583], ["Ga", 0.1667, 0.1667, 0.1583], ["Ga", 0.3333, 0.5, 0.1583], ["Ga", 0.5, 0.8333, 0.1583], ["Ga", 0.5, 0.3333, 0.1583], ["Ga", 0.6667, 0.6667, 0.1583], ["Ga", 0.8333, 1.0, 0.1583], ["Ga", 0.6667, 0.1667, 0.1583], ["Ga", 0.8333, 0.5, 0.1583], ["Ga", 0.0, 0.8333, 0.1583], ["Ga", 1.0, 0.3333, 0.1583], ["N", 0.0, 0.5, 0.1713], ["N", 0.1667, 0.8333, 0.1713], ["N", 0.0, 0.0, 0.1713], ["N", 0.1667, 0.3333, 0.1713], ["N", 0.3333, 0.6667, 0.1713], ["N", 0.3333, 0.1667, 0.1713], ["N", 0.5, 0.5, 0.1713], ["N", 0.6667, 0.8333, 0.1713], ["N", 0.5, 0.0, 0.1713], ["N", 0.6667, 0.3333, 0.1713], ["N", 0.8333, 0.6667, 0.1713], ["N", 0.8333, 0.1667, 0.1713], ["Ga", 0.0, 0.5, 0.211], ["Ga", 0.1667, 0.8333, 0.211], ["Ga", 0.0, 0.0, 0.211], ["Ga", 0.1667, 0.3333, 0.211], ["Ga", 0.3333, 0.6667, 0.211], ["Ga", 0.3333, 0.1667, 0.211], ["Ga", 0.5, 0.5, 0.211], ["Ga", 0.6667, 0.8333, 0.211], ["Ga", 0.5, 0.0, 0.211], ["Ga", 0.6667, 0.3333, 0.211], ["Ga", 0.8333, 0.6667, 0.211], ["Ga", 0.8333, 0.1667, 0.211], ["N", 0.1667, 0.6667, 0.224], ["N", 0.3333, 1.0, 0.224], ["N", 0.1667, 0.1667, 0.224], ["N", 0.3333, 0.5, 0.224], ["N", 0.5, 0.8333, 0.224], ["N", 0.5, 0.3333, 0.224], ["N", 0.6667, 0.6667, 0.224], ["N", 0.8333, 1.0, 0.224], ["N", 0.6667, 0.1667, 0.224], ["N", 0.8333, 0.5, 0.224], ["N", 0.0, 0.8333, 0.224], ["N", 1.0, 0.3333, 0.224], ["H", 0.3333, 1.0, 0.2448], ["H", 0.1667, 0.1667, 0.2448], ["H", 0.3333, 0.5, 0.2448], ["H", 0.5, 0.8333, 0.2448], ["H", 0.6667, 0.6667, 0.2448], ["H", 0.6667, 0.1667, 0.2448], ["H", 0.8333, 0.5, 0.2448], ["H", 0.0, 0.8333, 0.2448], ["H", 1.0, 0.3333, 0.2448], ["Sc", 0.7555, 0.3339, 0.6966], ["O", 0.793, 0.6182, 0.962], ["O", 0.3666, 0.5664, 0.7822], ["La", 0.059, 0.951, 0.6909], ["O", 0.4128, 0.2482, 0.7696], ["O", 0.185, 0.4051, 0.6066], ["O", 0.9051, 0.728, 0.856], ["O", 0.4888, 0.9972, 0.9623], ["O", 0.5691, 0.1632, 0.8149], ["O", 0.7569, 0.4397, 0.8413], ["La", 0.229, 0.5349, 0.8214], ["La", 0.3939, 0.2545, 0.6973], ["O", 0.0875, 0.6875, 0.7674], ["O", 0.6316, 0.8125, 0.6079], ["La", 0.8313, 0.9618, 0.8676], ["O", 0.2318, 0.3175, 0.9147], ["La", 0.0867, 0.3573, 0.6906], ["La", 0.6082, 0.4544, 0.6335], ["O", 0.3266, 0.1708, 0.6086], ["O", 0.3818, 0.9386, 0.7696], ["O", 0.8829, 0.3675, 0.6639], ["O", 0.8149, 0.6447, 0.6102], ["La", 0.5743, 0.1674, 0.7613], ["O", 0.3317, 0.17, 0.9581], ["La", 0.6987, 0.1543, 0.6349], ["La", 0.0143, 0.5982, 0.641], ["O", 0.9992, 0.4314, 0.8046], ["O", 0.4864, 0.5269, 0.9601], ["O", 0.1632, 0.7124, 0.8369], ["La", 0.9404, 0.6171, 0.8159], ["O", 0.6913, 0.3299, 0.6085], ["O", 0.6924, 0.8184, 0.7613], ["La", 0.5952, 0.2109, 0.8681], ["O", 0.0944, 0.9359, 0.9134], ["O", 0.3848, 0.9939, 0.865], ["La", 0.7372, 0.6189, 0.7483], ["O", 0.5075, 0.4917, 0.7259], ["O", 0.8213, 0.4919, 0.722], ["La", 0.6369, 0.7768, 0.8072], ["O", 0.8885, 0.2702, 0.7176], ["La", 0.3006, 0.5285, 0.9327], ["O", 0.9406, 0.8543, 0.7347], ["La", 0.3577, 0.9332, 0.8173], ["O", 0.1854, 0.4897, 0.731], ["La", 0.5604, 0.38, 0.8093], ["Sc", 0.7062, 0.5822, 0.8665], ["La", 0.1282, 0.8776, 0.868], ["O", 0.471, 0.4924, 0.6052], ["O", 0.3259, 0.4156, 0.668], ["La", 0.7057, 0.1027, 0.9415], ["O", 0.5048, 0.3809, 0.8588], ["O", 0.9597, 0.0553, 0.6635], ["La", 0.5806, 0.3837, 0.9396], ["O", 0.6629, 0.8896, 0.9657], ["O", 0.4874, 0.7196, 0.9145], ["La", 0.1531, 0.9334, 0.7599], ["O", 0.0043, 0.7789, 0.6595], ["O", 0.6546, 0.7322, 0.8566], ["O", 0.5037, 0.0161, 0.6069], ["O", 0.5982, 0.662, 0.6579], ["O", 0.7095, 0.6177, 0.7983], ["La", 0.2678, 0.3367, 0.7592], ["La", 0.943, 0.432, 0.7543], ["La", 0.3159, 0.7075, 0.7543], ["O", 0.2079, 0.7574, 0.904], ["Sc", 0.0753, 0.0884, 0.8148], ["O", 0.4402, 0.7804, 0.8257], ["O", 0.7375, 0.4098, 0.7764], ["O", 0.1476, 0.9513, 0.8101], ["O", 0.1936, 0.5023, 0.9748], ["O", 0.5562, 0.184, 0.9141], ["La", 0.8178, 0.8422, 0.6347], ["O", 0.2025, 0.5903, 0.659], ["La", 0.3324, 0.9881, 0.9319], ["O", 0.0105, 0.9885, 0.6072], ["La", 0.0526, 0.106, 0.9369], ["O", 0.1655, 0.8087, 0.9633], ["O", 0.2686, 0.9813, 0.7144], ["La", 0.1427, 0.1956, 0.6314], ["O", 0.7219, 0.5706, 0.9066], ["La", 0.6954, 0.7583, 0.9369], ["O", 0.8593, 0.0119, 0.8182], ["O", 0.1742, 0.2183, 0.7165], ["La", 0.3785, 0.6042, 0.6296], ["La", 0.4643, 0.617, 0.6956], ["O", 0.1646, 0.7682, 0.6065], ["O", 0.828, 0.9928, 0.9148], ["La", 0.8637, 0.029, 0.7477], ["La", 0.9921, 0.7159, 0.9337], ["O", 0.9141, 0.1838, 0.9648], ["O", 0.2774, 0.5219, 0.8675], ["O", 0.6043, 0.3421, 0.6725], ["O", 0.7847, 0.1618, 0.7718], ["Sc", 0.436, 0.9677, 0.7011], ["O", 0.2511, 0.1091, 0.6632], ["O", 0.9513, 0.9158, 0.9635], ["O", 0.2135, 0.2986, 0.8192], ["O", 0.5734, 0.1624, 0.7141], ["La", 0.3895, 0.7601, 0.8762], ["La", 0.2728, 0.3093, 0.8683], ["O", 0.861, 0.1616, 0.6076], ["O", 0.7064, 0.312, 0.9628], ["O", 0.4462, 0.804, 0.7154], ["O", 0.069, 0.1053, 0.7726], ["La", 0.8128, 0.2117, 0.8172], ["La", 0.3086, 0.9769, 0.6323], ["O", 0.4776, 0.9916, 0.6628], ["O", 0.0803, 0.0727, 0.8583], ["O", 0.7415, 0.116, 0.8619]]}, "structure_after_r2scan": {"lattice_angstrom": [[9.567, 5.524, 0.0], [-9.567, 5.524, 0.0], [0.0, 0.0, 49.226]], "sites_fractional": [["Ga", 0.9956, 0.4957, 0.5631], ["Ga", 0.1655, 0.8249, 0.5714], ["Ga", 0.0038, 0.0028, 0.5711], ["Ga", 0.1681, 0.3461, 0.5708], ["Ga", 0.3328, 0.6691, 0.5603], ["Ga", 0.3316, 0.1664, 0.5708], ["Ga", 0.5002, 0.4971, 0.5696], ["Ga", 0.6575, 0.827, 0.5698], ["Ga", 0.4992, 0.0053, 0.5711], ["Ga", 0.6672, 0.3346, 0.5715], ["Ga", 0.8343, 0.6735, 0.5739], ["Ga", 0.8276, 0.1562, 0.5729], ["N", 0.1623, 0.6615, 0.5544], ["N", 0.3279, 0.9961, 0.5574], ["N", 0.1672, 0.1758, 0.5578], ["N", 0.3365, 0.5032, 0.5553], ["N", 0.4976, 0.8389, 0.5557], ["N", 0.5003, 0.3308, 0.557], ["N", 0.6667, 0.6644, 0.5571], ["N", 0.8303, 0.9938, 0.5576], ["N", 0.6693, 0.1692, 0.5575], ["N", 0.8333, 0.5056, 0.5577], ["N", 0.0028, 0.8335, 0.5583], ["N", 0.9934, 0.3272, 0.5573], ["Ga", 0.1652, 0.6678, 0.5149], ["Ga", 0.3327, 0.9997, 0.518], ["Ga", 0.1668, 0.1673, 0.5181], ["Ga", 0.334, 0.4977, 0.516], ["Ga", 0.5031, 0.8375, 0.5161], ["Ga", 0.4999, 0.3321, 0.5177], ["Ga", 0.6675, 0.6665, 0.5178], ["Ga", 0.8335, 0.9995, 0.5181], ["Ga", 0.6676, 0.1675, 0.5182], ["Ga", 0.8305, 0.5011, 0.5174], ["Ga", 0.9999, 0.8332, 0.5185], ["Ga", 0.9986, 0.3297, 0.5171], ["N", 0.0, 0.5, 0.5042], ["N", 0.1667, 0.8333, 0.5042], ["N", 0.0, 0.0, 0.5042], ["N", 0.1667, 0.3333, 0.5042], ["N", 0.3333, 0.6667, 0.5042], ["N", 0.3333, 0.1667, 0.5042], ["N", 0.5, 0.5, 0.5042], ["N", 0.6667, 0.8333, 0.5042], ["N", 0.5, 0.0, 0.5042], ["N", 0.6667, 0.3333, 0.5042], ["N", 0.8333, 0.6667, 0.5042], ["N", 0.8333, 0.1667, 0.5042], ["Ga", 0.0, 0.5, 0.4645], ["Ga", 0.1667, 0.8333, 0.4645], ["Ga", 0.0, 0.0, 0.4645], ["Ga", 0.1667, 0.3333, 0.4645], ["Ga", 0.3333, 0.6667, 0.4645], ["Ga", 0.3333, 0.1667, 0.4645], ["Ga", 0.5, 0.5, 0.4645], ["Ga", 0.6667, 0.8333, 0.4645], ["Ga", 0.5, 0.0, 0.4645], ["Ga", 0.6667, 0.3333, 0.4645], ["Ga", 0.8333, 0.6667, 0.4645], ["Ga", 0.8333, 0.1667, 0.4645], ["N", 0.1667, 0.6667, 0.4514], ["N", 0.3333, 1.0, 0.4514], ["N", 0.1667, 0.1667, 0.4514], ["N", 0.3333, 0.5, 0.4514], ["N", 0.5, 0.8333, 0.4514], ["N", 0.5, 0.3333, 0.4514], ["N", 0.6667, 0.6667, 0.4514], ["N", 0.8333, 1.0, 0.4514], ["N", 0.6667, 0.1667, 0.4514], ["N", 0.8333, 0.5, 0.4514], ["N", 0.0, 0.8333, 0.4514], ["N", 1.0, 0.3333, 0.4514], ["Ga", 0.1667, 0.6667, 0.4117], ["Ga", 0.3333, 1.0, 0.4117], ["Ga", 0.1667, 0.1667, 0.4117], ["Ga", 0.3333, 0.5, 0.4117], ["Ga", 0.5, 0.8333, 0.4117], ["Ga", 0.5, 0.3333, 0.4117], ["Ga", 0.6667, 0.6667, 0.4117], ["Ga", 0.8333, 1.0, 0.4117], ["Ga", 0.6667, 0.1667, 0.4117], ["Ga", 0.8333, 0.5, 0.4117], ["Ga", 0.0, 0.8333, 0.4117], ["Ga", 1.0, 0.3333, 0.4117], ["N", 0.0, 0.5, 0.3987], ["N", 0.1667, 0.8333, 0.3987], ["N", 0.0, 0.0, 0.3987], ["N", 0.1667, 0.3333, 0.3987], ["N", 0.3333, 0.6667, 0.3987], ["N", 0.3333, 0.1667, 0.3987], ["N", 0.5, 0.5, 0.3987], ["N", 0.6667, 0.8333, 0.3987], ["N", 0.5, 0.0, 0.3987], ["N", 0.6667, 0.3333, 0.3987], ["N", 0.8333, 0.6667, 0.3987], ["N", 0.8333, 0.1667, 0.3987], ["Ga", 0.0, 0.5, 0.3589], ["Ga", 0.1667, 0.8333, 0.3589], ["Ga", 0.0, 0.0, 0.3589], ["Ga", 0.1667, 0.3333, 0.3589], ["Ga", 0.3333, 0.6667, 0.3589], ["Ga", 0.3333, 0.1667, 0.3589], ["Ga", 0.5, 0.5, 0.3589], ["Ga", 0.6667, 0.8333, 0.3589], ["Ga", 0.5, 0.0, 0.3589], ["Ga", 0.6667, 0.3333, 0.3589], ["Ga", 0.8333, 0.6667, 0.3589], ["Ga", 0.8333, 0.1667, 0.3589], ["N", 0.1667, 0.6667, 0.3459], ["N", 0.3333, 1.0, 0.3459], ["N", 0.1667, 0.1667, 0.3459], ["N", 0.3333, 0.5, 0.3459], ["N", 0.5, 0.8333, 0.3459], ["N", 0.5, 0.3333, 0.3459], ["N", 0.6667, 0.6667, 0.3459], ["N", 0.8333, 1.0, 0.3459], ["N", 0.6667, 0.1667, 0.3459], ["N", 0.8333, 0.5, 0.3459], ["N", 0.0, 0.8333, 0.3459], ["N", 1.0, 0.3333, 0.3459], ["H", 0.3333, 1.0, 0.3252], ["H", 0.1667, 0.1667, 0.3252], ["H", 0.3333, 0.5, 0.3252], ["H", 0.5, 0.8333, 0.3252], ["H", 0.6667, 0.6667, 0.3252], ["H", 0.6667, 0.1667, 0.3252], ["H", 0.8333, 0.5, 0.3252], ["H", 0.0, 0.8333, 0.3252], ["H", 1.0, 0.3333, 0.3252], ["Ga", 0.0129, 0.5018, 0.0031], ["Ga", 0.1672, 0.8354, 0.0003], ["Ga", 0.9903, 0.9857, 0.9989], ["Ga", 0.1657, 0.3471, 0.0015], ["Ga", 0.3192, 0.652, 0.003], ["Ga", 0.3342, 0.1711, 0.9962], ["Ga", 0.5021, 0.5083, 0.9982], ["Ga", 0.6645, 0.841, 0.001], ["Ga", 0.4957, 0.996, 0.9995], ["Ga", 0.6786, 0.329, 0.9995], ["Ga", 0.8303, 0.6631, 0.9986], ["Ga", 0.8461, 0.166, 0.0007], ["N", 0.1672, 0.6723, 0.0152], ["N", 0.3328, 0.006, 0.0124], ["N", 0.1625, 0.1691, 0.0094], ["N", 0.3389, 0.4975, 0.0151], ["N", 0.4883, 0.8254, 0.0129], ["N", 0.5076, 0.3381, 0.0099], ["N", 0.6676, 0.6715, 0.0123], ["N", 0.8358, 0.9984, 0.0145], ["N", 0.6707, 0.159, 0.0126], ["N", 0.8408, 0.5004, 0.0124], ["N", 0.9978, 0.8268, 0.0134], ["N", 0.9995, 0.3338, 0.0157], ["Ga", 0.1667, 0.6682, 0.0541], ["Ga", 0.3334, 0.0013, 0.052], ["Ga", 0.166, 0.1663, 0.0512], ["Ga", 0.3349, 0.4995, 0.0539], ["Ga", 0.4986, 0.8328, 0.0526], ["Ga", 0.5007, 0.334, 0.0511], ["Ga", 0.6668, 0.6673, 0.052], ["Ga", 0.8342, 1.0, 0.0532], ["Ga", 0.6673, 0.1654, 0.0522], ["Ga", 0.8342, 0.5006, 0.0524], ["Ga", 0.9993, 0.8321, 0.0525], ["Ga", 0.9994, 0.3328, 0.0543], ["N", 0.0, 0.5, 0.0658], ["N", 0.1667, 0.8333, 0.0658], ["N", 0.0, 0.0, 0.0658], ["N", 0.1667, 0.3333, 0.0658], ["N", 0.3333, 0.6667, 0.0658], ["N", 0.3333, 0.1667, 0.0658], ["N", 0.5, 0.5, 0.0658], ["N", 0.6667, 0.8333, 0.0658], ["N", 0.5, 0.0, 0.0658], ["N", 0.6667, 0.3333, 0.0658], ["N", 0.8333, 0.6667, 0.0658], ["N", 0.8333, 0.1667, 0.0658], ["Ga", 0.0, 0.5, 0.1055], ["Ga", 0.1667, 0.8333, 0.1055], ["Ga", 0.0, 0.0, 0.1055], ["Ga", 0.1667, 0.3333, 0.1055], ["Ga", 0.3333, 0.6667, 0.1055], ["Ga", 0.3333, 0.1667, 0.1055], ["Ga", 0.5, 0.5, 0.1055], ["Ga", 0.6667, 0.8333, 0.1055], ["Ga", 0.5, 0.0, 0.1055], ["Ga", 0.6667, 0.3333, 0.1055], ["Ga", 0.8333, 0.6667, 0.1055], ["Ga", 0.8333, 0.1667, 0.1055], ["N", 0.1667, 0.6667, 0.1185], ["N", 0.3333, 1.0, 0.1185], ["N", 0.1667, 0.1667, 0.1185], ["N", 0.3333, 0.5, 0.1185], ["N", 0.5, 0.8333, 0.1185], ["N", 0.5, 0.3333, 0.1185], ["N", 0.6667, 0.6667, 0.1185], ["N", 0.8333, 1.0, 0.1185], ["N", 0.6667, 0.1667, 0.1185], ["N", 0.8333, 0.5, 0.1185], ["N", 0.0, 0.8333, 0.1185], ["N", 1.0, 0.3333, 0.1185], ["Ga", 0.1667, 0.6667, 0.1583], ["Ga", 0.3333, 1.0, 0.1583], ["Ga", 0.1667, 0.1667, 0.1583], ["Ga", 0.3333, 0.5, 0.1583], ["Ga", 0.5, 0.8333, 0.1583], ["Ga", 0.5, 0.3333, 0.1583], ["Ga", 0.6667, 0.6667, 0.1583], ["Ga", 0.8333, 1.0, 0.1583], ["Ga", 0.6667, 0.1667, 0.1583], ["Ga", 0.8333, 0.5, 0.1583], ["Ga", 0.0, 0.8333, 0.1583], ["Ga", 1.0, 0.3333, 0.1583], ["N", 0.0, 0.5, 0.1713], ["N", 0.1667, 0.8333, 0.1713], ["N", 0.0, 0.0, 0.1713], ["N", 0.1667, 0.3333, 0.1713], ["N", 0.3333, 0.6667, 0.1713], ["N", 0.3333, 0.1667, 0.1713], ["N", 0.5, 0.5, 0.1713], ["N", 0.6667, 0.8333, 0.1713], ["N", 0.5, 0.0, 0.1713], ["N", 0.6667, 0.3333, 0.1713], ["N", 0.8333, 0.6667, 0.1713], ["N", 0.8333, 0.1667, 0.1713], ["Ga", 0.0, 0.5, 0.211], ["Ga", 0.1667, 0.8333, 0.211], ["Ga", 0.0, 0.0, 0.211], ["Ga", 0.1667, 0.3333, 0.211], ["Ga", 0.3333, 0.6667, 0.211], ["Ga", 0.3333, 0.1667, 0.211], ["Ga", 0.5, 0.5, 0.211], ["Ga", 0.6667, 0.8333, 0.211], ["Ga", 0.5, 0.0, 0.211], ["Ga", 0.6667, 0.3333, 0.211], ["Ga", 0.8333, 0.6667, 0.211], ["Ga", 0.8333, 0.1667, 0.211], ["N", 0.1667, 0.6667, 0.224], ["N", 0.3333, 1.0, 0.224], ["N", 0.1667, 0.1667, 0.224], ["N", 0.3333, 0.5, 0.224], ["N", 0.5, 0.8333, 0.224], ["N", 0.5, 0.3333, 0.224], ["N", 0.6667, 0.6667, 0.224], ["N", 0.8333, 1.0, 0.224], ["N", 0.6667, 0.1667, 0.224], ["N", 0.8333, 0.5, 0.224], ["N", 0.0, 0.8333, 0.224], ["N", 1.0, 0.3333, 0.224], ["H", 0.3333, 1.0, 0.2448], ["H", 0.1667, 0.1667, 0.2448], ["H", 0.3333, 0.5, 0.2448], ["H", 0.5, 0.8333, 0.2448], ["H", 0.6667, 0.6667, 0.2448], ["H", 0.6667, 0.1667, 0.2448], ["H", 0.8333, 0.5, 0.2448], ["H", 0.0, 0.8333, 0.2448], ["H", 1.0, 0.3333, 0.2448], ["Sc", 0.7675, 0.3522, 0.6972], ["O", 0.7938, 0.6262, 0.9619], ["O", 0.3823, 0.5887, 0.783], ["La", 0.0725, 0.973, 0.6907], ["O", 0.4277, 0.2801, 0.7708], ["O", 0.182, 0.4147, 0.6057], ["O", 0.9063, 0.7509, 0.8579], ["O", 0.491, 0.0037, 0.9626], ["O", 0.5742, 0.1871, 0.8159], ["O", 0.7626, 0.4656, 0.842], ["La", 0.2325, 0.5566, 0.8209], ["La", 0.4147, 0.2844, 0.6958], ["O", 0.1014, 0.7115, 0.7683], ["O", 0.6073, 0.7988, 0.6054], ["La", 0.8324, 0.9821, 0.8667], ["O", 0.2297, 0.3345, 0.9151], ["La", 0.082, 0.3496, 0.6913], ["La", 0.6398, 0.5144, 0.6368], ["O", 0.317, 0.1557, 0.6073], ["O", 0.3919, 0.9635, 0.7696], ["O", 0.9011, 0.3866, 0.665], ["O", 0.8286, 0.6846, 0.611], ["La", 0.5819, 0.1938, 0.7615], ["O", 0.3317, 0.1788, 0.9586], ["La", 0.6824, 0.1908, 0.6362], ["La", 0.0429, 0.6117, 0.6441], ["O", 0.005, 0.459, 0.8049], ["O", 0.4835, 0.534, 0.9606], ["O", 0.1677, 0.7364, 0.8383], ["La", 0.9465, 0.6439, 0.8162], ["O", 0.6908, 0.3606, 0.6082], ["O", 0.6908, 0.8399, 0.7603], ["La", 0.5977, 0.2307, 0.8683], ["O", 0.1027, 0.9584, 0.9137], ["O", 0.3888, 0.0134, 0.8658], ["La", 0.7377, 0.6434, 0.7474], ["O", 0.5077, 0.5155, 0.7237], ["O", 0.8241, 0.5108, 0.722], ["La", 0.6377, 0.7977, 0.8065], ["O", 0.8928, 0.2838, 0.7183], ["La", 0.2997, 0.5439, 0.9335], ["O", 0.9447, 0.8749, 0.7344], ["La", 0.3622, 0.9575, 0.8172], ["O", 0.1924, 0.5057, 0.7322], ["La", 0.5692, 0.408, 0.8094], ["Sc", 0.707, 0.6015, 0.8666], ["La", 0.1316, 0.9022, 0.8677], ["O", 0.4706, 0.4812, 0.6061], ["O", 0.3624, 0.4307, 0.6636], ["La", 0.7066, 0.112, 0.9411], ["O", 0.5059, 0.3985, 0.8589], ["O", 0.9855, 0.0989, 0.6646], ["La", 0.5862, 0.3963, 0.94], ["O", 0.6662, 0.8952, 0.966], ["O", 0.483, 0.7353, 0.9153], ["La", 0.1585, 0.9543, 0.7599], ["O", 0.0859, 0.8115, 0.6623], ["O", 0.6543, 0.7515, 0.8572], ["O", 0.502, 0.0234, 0.6074], ["O", 0.6164, 0.7105, 0.6586], ["O", 0.7197, 0.6467, 0.7979], ["La", 0.2802, 0.3637, 0.7581], ["La", 0.9535, 0.4593, 0.7545], ["La", 0.3295, 0.731, 0.7551], ["O", 0.2081, 0.7746, 0.9051], ["Sc", 0.0782, 0.1111, 0.8146], ["O", 0.4415, 0.802, 0.8254], ["O", 0.75, 0.4361, 0.7777], ["O", 0.1482, 0.9708, 0.8108], ["O", 0.1782, 0.5061, 0.9759], ["O", 0.5608, 0.1969, 0.9149], ["La", 0.8068, 0.9134, 0.632], ["O", 0.2342, 0.6031, 0.6612], ["La", 0.3357, 0.9991, 0.9319], ["O", 0.0111, 0.0135, 0.6079], ["La", 0.0559, 0.1191, 0.9363], ["O", 0.1666, 0.8132, 0.9635], ["O", 0.2764, 0.0088, 0.716], ["La", 0.1812, 0.2237, 0.6322], ["O", 0.7163, 0.5821, 0.9069], ["La", 0.6931, 0.7691, 0.935], ["O", 0.8625, 0.0348, 0.8174], ["O", 0.188, 0.2374, 0.7152], ["La", 0.3859, 0.6145, 0.6265], ["La", 0.453, 0.6392, 0.6933], ["O", 0.1762, 0.7629, 0.6059], ["O", 0.8271, 0.0036, 0.9147], ["La", 0.8701, 0.0528, 0.7491], ["La", 0.9943, 0.7357, 0.9332], ["O", 0.9131, 0.1911, 0.9651], ["O", 0.2751, 0.5407, 0.8674], ["O", 0.6278, 0.3585, 0.669], ["O", 0.7918, 0.1878, 0.7721], ["Sc", 0.4402, 0.993, 0.7022], ["O", 0.2668, 0.1255, 0.6636], ["O", 0.9591, 0.9254, 0.9631], ["O", 0.2111, 0.3219, 0.8202], ["O", 0.5813, 0.1896, 0.7142], ["La", 0.3867, 0.7773, 0.8759], ["La", 0.2736, 0.3306, 0.868], ["O", 0.8181, 0.1299, 0.6096], ["O", 0.7102, 0.3197, 0.9631], ["O", 0.4457, 0.8261, 0.7154], ["O", 0.08, 0.1298, 0.7725], ["La", 0.8193, 0.2407, 0.8174], ["La", 0.3031, 0.9731, 0.634], ["O", 0.4881, 0.0204, 0.664], ["O", 0.0822, 0.0956, 0.8585], ["O", 0.7507, 0.144, 0.8624]]}, "definitions": "The barrier for holes is the channel's valence edge less the insulator's, and that for electrons is the insulator's conduction edge less the channel's. By our own rule, the glass's valence edge passes over one filled level for every 20 anions, which in oxides usually puts it 0.2 to 0.7 eV under the highest, and with nitrogen can put it further. Its conduction edge passes over up to as many empty levels that are spread over fewer than ten atoms.", "run_times": ["r²SCAN and HSE06 on the channel's crystal (4 atoms): 11 s on 16 vCPUs (Intel Xeon).", "melt, quench and vibrations of the glass with PET-MAD, 6 runs (95 atoms): 1,626 to 1,825 s each on 4 vCPUs (AMD EPYC).", "r²SCAN relaxation of the glass in the DFT code, 6 runs (95 atoms): 167 to 710 s each on 16 vCPUs (AMD EPYC, Intel Xeon).", "levels of the glass in the DFT code, once with HSE06 and twice with dielectric-dependent PBE0, 6 runs (95 atoms): 281 to 521 s each on 16 vCPUs (AMD EPYC).", "melt and quench of the insulator on the channel with PET-MAD, 10 runs (277 atoms): 758 to 1,198 s each on 16 vCPUs (AMD EPYC, Intel Xeon).", "r²SCAN relaxation of the stack in the DFT code, 10 runs (367 atoms): 525 to 1,935 s each on 16 vCPUs (Intel Xeon)."]}